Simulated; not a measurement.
{"formula": "Sr4Zn3F14", "space_group": "P-62m", "property": "piezoelectric response", "method": {"name": "r²SCAN, from the Berry phases and stresses of strained cells, the Born charges and the vibrations at Γ, at 0 K", "program": "dft", "known_error": "In our tests of r²SCAN on three crystals like wurtzite, d₃₃ was 2 to 20% from the measured one, and a soft crystal's coefficients, or those whose electrons' and atoms' parts largely cancel, can be much further off."}, "notes": ["The remaining notes are on the crystal's structure and ground state.", "The gap of a halide in r²SCAN is typically 25 to 35% too narrow, by our tests."], "caution": "Some of these results are doubtful; see the notes after them.", "structure": {"cell": {"a": 6.763, "c": 7.115}, "sites": [["Sr", "2c", "1/3", "2/3", 0], ["Sr", "2e", 0, 0, 0.2382], ["Zn", "3g", 0.4582, 0, 0.5], ["F", "2d", "1/3", "2/3", 0.5], ["F", "3f", 0.7333, 0, 0], ["F", "3g", 0.7586, 0, 0.5], ["F", "6i", 0.3903, 0, 0.2325]], "relaxed_in": "r²SCAN", "starting_structure": "a measured one from the Crystallography Open Database"}, "values": {"largest_longitudinal_e_C_per_m2": null, "largest_longitudinal_d_pC_per_N": null, "largest_shear_d_pC_per_N": null, "size_of_hydrostatic_d_pC_per_N": null, "largest_longitudinal_g_mV_m_per_N": null, "largest_thickness_coupling_k2_percent": null, "largest_shear_thickness_coupling_k2_percent": null, "largest_clamped_film_e31f_C_per_m2": null, "largest_harvesting_figure_GPa": null, "e_C_per_m2": null, "d_pC_per_N": null}, "ground_state": {"method": "r²SCAN", "program": "dft", "energy_above_hull_meV_per_atom": 6, "magnetic_order": "none"}, "notes_on_the_results": {"notes": ["No reliable coefficients were found. The lowest vibration at Γ has a frequency of 21i cm⁻¹, which is within its error of zero, so the calculation can't tell whether the crystal would distort. That vibration's kinetic energy is 86% F and 14% Sr.", "The remaining notes are on the crystal's structure and ground state.", "The crystal's relaxation began in space group Cm with 21 atoms in the primitive cell, and ended within 0.03 Å of the higher symmetry of space group P-62m."]}, "run_times": {"this_property": ["r²SCAN DFPT Γ-point phonons, permittivity and Born charges with their ground state (21 atoms, 36 k-points, 36-point k-mesh for the density and further k-points of its own for the field's response): 69 s on 16 vCPUs (AMD EPYC)."]}}